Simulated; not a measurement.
{"property": "core-level binding energies and their shifts (XPS)", "surface": "Ru(0001), with a quarter layer of O in hcp hollows (2×2)", "species": "APTES ((3-aminopropyl)triethoxysilane), adsorbed whole. Its N is bonded to 1 Ru of the surface; 2 of its O are each bonded to 1 Ru of the surface.", "structure_from": "r²SCAN+rVV10 in our DFT code relaxed it, after a search with a learned potential. It's the lowest structure found in which the adsorbate stays whole, and its reactions, which may lead lower, weren't searched for. In that functional it lies at -2.89 eV from the clean slab and the free adsorbate.", "series": ["Core levels after adsorption of APTES on metals with adsorbed O, changing the metal, with its usual cover of O", "Core levels after adsorption of APTES on the metals, nitrides and oxides that meet in selective deposition, changing the surface", "Core levels after adsorption of APTES on Ru(0001), changing how the surface is ended"], "slab": "The slab was cut from the bulk crystal, with 4 atomic layers. The lowest 2 are held at the bulk's places. Its pattern was then repeated in a wider cell. Here its cell has 112 Ru, 10 O, N, 9 C, Si and 23 H in all, on 1.76 nm², which makes 0.57 of the added species per nm².", "definition": "A binding energy is the energy that takes one electron out of that atom's core shell, with the other electrons relaxed and the nuclei held, as in the main line of an X-ray photoelectron spectrum (XPS). It counts from the Fermi level. For a shift from a gas, the clean face's work function is added. A shift is this line less the other, so that a positive one is a higher binding energy. Its initial-state part is the change in the depth of the shell's Kohn–Sham level without a hole, and its final-state part is the rest, which is negative where the hole is better screened. Satellites, multiplets and vibrations are left out.", "method": "Plane-wave PAW DFT in VASP 6.6.1, in r²SCAN, RPBE and PBEsol, all on that one structure, with a cutoff of 450 eV, real-space projectors, Gaussian smearing of 0.15 eV, a shifted 3×3 mesh, and the Coulomb kernel cut off across the vacuum. The PAW files are Ru, O, N_GW, C, Si_GW and H. Each energy is the difference of two self-consistent total energies, with and without the hole (ΔSCF). The hole is spherical and has no spin, and the rest of the core is frozen. The runs have no spin. The electron goes to the Fermi level. Our own classical correction, for a charge and its mirror image with the calculated dipole, takes out the repulsion of the hole's periodic images. Charges are Bader's, from critic2, and count the hole's own. They're only a rough guide to a shift, since a hole makes its atom's basin swell, and the border between two atoms of one element moves easily. So a species' gain of Bader electrons overstates what the hole draws from the slab, most of all where its atom is bonded to the surface. A bond here is a distance within about 0.4 Å of the sum of two covalent radii.", "scale": "The calculation gives only differences, so each functional is made to match one measured line of each element, which no shift depends on: Si 2p3/2 at 107.1 eV in SiH4 gas (our estimate from the 107.3 eV that Ozaki et al., 2016 give for Si 2p, which we take for the doublet's centre); O 1s at 539.9 eV in H2O gas (as given by Ozaki et al., 2016); N 1s at 405.52 eV in NH3 gas (as given by Jana and Herbert, 2023); C 1s at 290.84 eV in CH4 gas (as given by Wang and Chong, 2025); Ru 3d5/2 at 280 eV from the Fermi level in ruthenium (as given by the X-Ray Data Booklet).", "known_errors": "Our lab check was on faces of metals, clean and with atoms or small molecules. r²SCAN missed 19 measured shifts of the substrate's own top atoms by 0.07 eV on average, or 20% of their mean size (RPBE by 0.06 eV and PBEsol by 0.06 eV), and by 0.1 at most, and had the right sign in 15 of the 15 of 0.2 eV or more. It missed 34 binding energies by 0.20 eV on average, or 0.05% (RPBE by 0.26 eV and PBEsol by 0.27 eV), and by 0.7 at most. In a change of those from one species or surface to another it missed by 0.29 eV, or 23% of the changes' mean size. That met our own marks. It had no case like this one, with such a species on this sort of substrate, so these values' errors may be larger. On the molecules by which we chose the PAW files, r²SCAN's shifts differed on average from those of all-electron PySCF, whose whole core relaxes, by 0.18 eV for Si (7%; 6 molecules; 0.11 eV in the final-state part alone), 0.03 eV for O (2%; 8 molecules; 0.05 eV in the final-state part alone), 0.04 eV for N (1%; 8 molecules; 0.02 eV in the final-state part alone), 0.05 eV for C (1%; 10 molecules; 0.03 eV in the final-state part alone) and 0.34 eV for Ru (5%; 3 molecules; 0.07 eV in the final-state part alone). In tests on Al, Cu or Ru, a line moved by 0.02 eV on average and 0.07 at most with the holes twice as far apart, at the same coverage (6 holes, in PBEsol); by 0.01 eV on average and 0.02 at most with a finer k-mesh (6 holes, in PBEsol); by 0.04 eV on average and 0.14 at most with a cutoff of 600 eV and exact projectors (6 holes, in r²SCAN). At the top of a tall species the holes' distance moved one by 0.11 eV. No thicker slab of a metal was tested. No shift of a surface species from a free molecule was checked against measurements, and such a one also has the error of the face's vacuum level. The lines are for this coverage, and include the field of the species in the other cells. In three PBEsol tests outside metals, a quarter of the coverage moved a line by 0.14 to 0.37 eV, or 14 to 27% of the species' change to the vacuum level. A line also depends on its structure: bonds 0.02 Å shorter moved one molecule's Hf 4f by 0.22 eV.", "not_calculated": "The lines of 1 further sort of atom in or beside the species.", "substrate": {"about": "Its own lines are of a hole in a supercell of 96 atoms of the bulk crystal, at the slab's calculated lattice. The scales' crystals have lattices of their own, so even a pure metal's line can differ a little from the one that sets its scale.", "binding_energy_eV": {"Ru 3d5/2": {"r²SCAN": 279.99, "RPBE": 280.0, "PBEsol": 279.99}}, "clean_face's_work_function_eV": {"r²SCAN": 5.21, "RPBE": 5.02, "PBEsol": 5.3}, "work_function_with_the_species_in_r²SCAN_eV": 3.79}, "lines": [{"line": "Si 2p3/2", "atom": "Si1", "which_is": "Si in APTES, bonded to 3 O and C", "atoms_like_it_with_itself": 1, "bond_lengths_ang": {"O": [1.63, 1.65, 1.67], "C": [1.87]}, "height_over_the_clean_face's_outermost_heavy_atom_ang": 2.2, "binding_energy_eV": {"r²SCAN": 102.4, "RPBE": 102.32, "PBEsol": 102.2}, "shifts": [{"from": "free APTES's Si bonded to 3 O and C", "eV": {"r²SCAN": 0.77, "RPBE": 0.66, "PBEsol": 0.77}, "initial-state_part_in_r²SCAN_eV": 2.39, "final-state_part_in_r²SCAN_eV": -1.62}], "in_r²SCAN": {"bader_charge_without_and_with_the_hole_e": [3.07, 2.86], "species'_gain_of_bader_electrons_with_the_hole": 0.34, "correction_for_the_hole's_images_already_included_eV": -0.07}}, {"line": "O 1s", "atom": "O2", "which_is": "O in APTES, bonded to C and Si, and to Ru of the surface", "atoms_like_it_with_itself": 2, "bond_lengths_ang": {"C": [1.44], "Si": [1.65], "surface Ru": [2.51]}, "height_over_the_clean_face's_outermost_heavy_atom_ang": 1.4, "binding_energy_eV": {"r²SCAN": 532.33, "RPBE": 532.28, "PBEsol": 532.35}, "shifts": [{"from": "free APTES's O bonded to C and Si", "eV": {"r²SCAN": 0.23, "RPBE": 0.11, "PBEsol": 0.25}, "initial-state_part_in_r²SCAN_eV": 2.38, "final-state_part_in_r²SCAN_eV": -2.15}], "in_r²SCAN": {"bader_charge_without_and_with_the_hole_e": [-1.37, -0.81], "species'_gain_of_bader_electrons_with_the_hole": 0.32, "range_of_the_like_atoms'_initial-state_shifts_from_this_one_eV": [0.0, 0.23], "correction_for_the_hole's_images_already_included_eV": -0.04}}, {"line": "N 1s", "atom": "N3", "which_is": "N in APTES, bonded to 2 H and C, and to Ru of the surface", "atoms_like_it_with_itself": 1, "bond_lengths_ang": {"H": [1.02, 1.02], "C": [1.49], "surface Ru": [2.25]}, "height_over_the_clean_face's_outermost_heavy_atom_ang": 1.1, "binding_energy_eV": {"r²SCAN": 399.68, "RPBE": 399.72, "PBEsol": 399.7}, "shifts": [{"from": "free APTES's N bonded to 2 H and C", "eV": {"r²SCAN": 0.33, "RPBE": 0.23, "PBEsol": 0.4}, "initial-state_part_in_r²SCAN_eV": 3.14, "final-state_part_in_r²SCAN_eV": -2.81}], "in_r²SCAN": {"bader_charge_without_and_with_the_hole_e": [-1.15, -1.23], "species'_gain_of_bader_electrons_with_the_hole": 0.41, "correction_for_the_hole's_images_already_included_eV": -0.02}}, {"line": "C 1s", "atom": "C4", "which_is": "C in APTES, bonded to 2 H, O and C", "atoms_like_it_with_itself": 3, "bond_lengths_ang": {"H": [1.09, 1.1], "O": [1.44], "C": [1.51]}, "height_over_the_clean_face's_outermost_heavy_atom_ang": 3.7, "doubt": "With a hole in every cell the work function is under 2 eV, so the species probably draws too many electrons. In one such test, putting the holes twice as far apart cut those by 30%, and the line by 0.11 eV.", "binding_energy_eV": {"r²SCAN": 287.24, "RPBE": 287.23, "PBEsol": 287.13}, "shifts": [{"from": "free APTES's C bonded to 2 H, O and C", "eV": {"r²SCAN": 0.57, "RPBE": 0.49, "PBEsol": 0.57}, "initial-state_part_in_r²SCAN_eV": 1.76, "final-state_part_in_r²SCAN_eV": -1.19}], "in_r²SCAN": {"bader_charge_without_and_with_the_hole_e": [0.5, -0.57], "species'_gain_of_bader_electrons_with_the_hole": 0.3, "range_of_the_like_atoms'_initial-state_shifts_from_this_one_eV": [-0.11, 0.05], "correction_for_the_hole's_images_already_included_eV": -0.22}}, {"line": "O 1s", "atom": "O5", "which_is": "O in APTES, bonded to C and Si", "atoms_like_it_with_itself": 1, "bond_lengths_ang": {"C": [1.44], "Si": [1.63]}, "height_over_the_clean_face's_outermost_heavy_atom_ang": 3.6, "doubt": "With a hole in every cell the work function is under 2 eV, so the species probably draws too many electrons. In one such test, putting the holes twice as far apart cut those by 30%, and the line by 0.11 eV.", "binding_energy_eV": {"r²SCAN": 532.75, "RPBE": 532.72, "PBEsol": 532.76}, "shifts": [{"from": "free APTES's O bonded to C and Si", "eV": {"r²SCAN": 0.65, "RPBE": 0.55, "PBEsol": 0.65}, "initial-state_part_in_r²SCAN_eV": 1.97, "final-state_part_in_r²SCAN_eV": -1.32}], "in_r²SCAN": {"bader_charge_without_and_with_the_hole_e": [-1.39, -0.79], "species'_gain_of_bader_electrons_with_the_hole": 0.3, "correction_for_the_hole's_images_already_included_eV": -0.18}}, {"line": "C 1s", "atom": "C6", "which_is": "C in APTES, bonded to 2 H, N and C", "atoms_like_it_with_itself": 1, "bond_lengths_ang": {"H": [1.09, 1.1], "N": [1.49], "C": [1.52]}, "height_over_the_clean_face's_outermost_heavy_atom_ang": 2.1, "binding_energy_eV": {"r²SCAN": 285.9, "RPBE": 285.92, "PBEsol": 285.86}, "shifts": [{"from": "free APTES's C bonded to 2 H, N and C", "eV": {"r²SCAN": 0.17, "RPBE": 0.06, "PBEsol": 0.19}, "initial-state_part_in_r²SCAN_eV": 2.06, "final-state_part_in_r²SCAN_eV": -1.89}], "in_r²SCAN": {"bader_charge_without_and_with_the_hole_e": [0.32, -0.77], "species'_gain_of_bader_electrons_with_the_hole": 0.36, "correction_for_the_hole's_images_already_included_eV": -0.05}}, {"line": "C 1s", "atom": "C7", "which_is": "C in APTES, bonded to 2 H, C and Si", "atoms_like_it_with_itself": 1, "bond_lengths_ang": {"H": [1.09, 1.1], "C": [1.54], "Si": [1.87]}, "height_over_the_clean_face's_outermost_heavy_atom_ang": 2.7, "binding_energy_eV": {"r²SCAN": 284.8, "RPBE": 284.86, "PBEsol": 284.82}, "shifts": [{"from": "free APTES's C bonded to 2 H, C and Si", "eV": {"r²SCAN": 0.55, "RPBE": 0.45, "PBEsol": 0.55}, "initial-state_part_in_r²SCAN_eV": 2.08, "final-state_part_in_r²SCAN_eV": -1.53}], "in_r²SCAN": {"bader_charge_without_and_with_the_hole_e": [-0.72, -1.4], "species'_gain_of_bader_electrons_with_the_hole": 0.33, "correction_for_the_hole's_images_already_included_eV": -0.09}}, {"line": "C 1s", "atom": "C8", "which_is": "C in APTES, bonded to 3 H and C", "atoms_like_it_with_itself": 3, "bond_lengths_ang": {"H": [1.09, 1.09, 1.09], "C": [1.51]}, "height_over_the_clean_face's_outermost_heavy_atom_ang": 5.0, "doubt": "With a hole in every cell the work function is under 2 eV, so the species probably draws too many electrons. In one such test, putting the holes twice as far apart cut those by 30%, and the line by 0.11 eV. The hole draws much of an electron from the slab, although it lies over 4 Å above the surface. That state may be weak in a spectrum, whose main line would then lie higher.", "binding_energy_eV": {"r²SCAN": 286.09, "RPBE": 286.0, "PBEsol": 285.96}, "shifts": [{"from": "free APTES's C bonded to 3 H and C", "eV": {"r²SCAN": 0.97, "RPBE": 0.74, "PBEsol": 0.92}, "initial-state_part_in_r²SCAN_eV": 1.75, "final-state_part_in_r²SCAN_eV": -0.78}], "in_r²SCAN": {"bader_charge_without_and_with_the_hole_e": [0.01, -1.15], "species'_gain_of_bader_electrons_with_the_hole": 0.48, "range_of_the_like_atoms'_initial-state_shifts_from_this_one_eV": [-0.15, 0.26], "correction_for_the_hole's_images_already_included_eV": -0.17}}, {"line": "Ru 3d5/2", "atom": "Ru9", "which_is": "surface Ru bonded to O and 9 Ru, and to O of the species", "atoms_like_it_with_itself": 1, "bond_lengths_ang": {"O": [2.03], "Ru": "2.54 to 2.91", "species O": [2.51]}, "height_over_the_clean_face's_outermost_heavy_atom_ang": -1.1, "binding_energy_eV": {"r²SCAN": 280.14, "RPBE": 280.12, "PBEsol": 280.14}, "shifts": [{"from": "the substrate's own line", "eV": {"r²SCAN": 0.15, "RPBE": 0.12, "PBEsol": 0.15}, "initial-state_part_in_r²SCAN_eV": 0.21, "final-state_part_in_r²SCAN_eV": -0.06}], "in_r²SCAN": {"bader_charge_without_and_with_the_hole_e": [0.31, 0.0], "correction_for_the_hole's_images_already_included_eV": 0.0}}, {"line": "Ru 3d5/2", "atom": "Ru10", "which_is": "surface Ru bonded to 9 Ru, and to O of the species", "atoms_like_it_with_itself": 1, "bond_lengths_ang": {"Ru": "2.58 to 2.72", "species O": [2.42]}, "height_over_the_clean_face's_outermost_heavy_atom_ang": -1.2, "binding_energy_eV": {"r²SCAN": 279.59, "RPBE": 279.6, "PBEsol": 279.65}, "shifts": [{"from": "the substrate's own line", "eV": {"r²SCAN": -0.41, "RPBE": -0.39, "PBEsol": -0.35}, "initial-state_part_in_r²SCAN_eV": -0.34, "final-state_part_in_r²SCAN_eV": -0.07}], "in_r²SCAN": {"bader_charge_without_and_with_the_hole_e": [0.1, -0.18], "correction_for_the_hole's_images_already_included_eV": 0.0}}, {"line": "Ru 3d5/2", "atom": "Ru11", "which_is": "surface Ru bonded to 9 Ru, and to N of the species", "atoms_like_it_with_itself": 1, "bond_lengths_ang": {"Ru": "2.60 to 2.72", "species N": [2.25]}, "height_over_the_clean_face's_outermost_heavy_atom_ang": -1.2, "binding_energy_eV": {"r²SCAN": 279.68, "RPBE": 279.71, "PBEsol": 279.73}, "shifts": [{"from": "the substrate's own line", "eV": {"r²SCAN": -0.31, "RPBE": -0.29, "PBEsol": -0.26}, "initial-state_part_in_r²SCAN_eV": -0.28, "final-state_part_in_r²SCAN_eV": -0.03}], "in_r²SCAN": {"bader_charge_without_and_with_the_hole_e": [0.13, -0.17], "correction_for_the_hole's_images_already_included_eV": 0.0}}], "agreement_of_the_functionals": {"shifts_whose_sign_they_agree_on": 10, "shifts_whose_sign_they_disagree_on": 0, "other_shifts_within_0.1_eV_of_zero_in_one_or_more": 1, "their_mean_span": "0.11 eV, or 23% of the shifts' mean size"}, "clean_face's_top_atoms'_binding_energies_in_r²SCAN_eV": ["O bonded to 3 Ru, 0.0 Å deep: 530.12", "Ru bonded to O and 9 Ru, 1.1 Å deep: 280.10", "Ru bonded to 9 Ru, 1.2 Å deep: 279.49", "Ru bonded to 12 Ru, 3.2 Å deep: 280.20"], "structure": {"about": "In Å, with z along the outward normal. The atoms with lines are numbered, and the rest of the species and the slab's nearest atoms follow.", "cell_ang": [[14.271, 0.0, 0.0], [-7.136, 12.359, 0.0], [0.0, 0.0, 24.0]], "atoms": ["Si1 0.00 0.00 0.00", "O2 -1.38 0.35 -0.84", "N3 0.07 -4.51 -1.16", "C4 -0.42 2.23 1.49", "O5 -0.05 0.85 1.39", "C6 1.09 -4.12 -0.15", "C7 0.16 -1.80 0.50", "C8 -1.24 2.45 2.75", "Ru9 -1.28 -0.09 -3.30", "Ru10 1.32 0.68 -3.39", "Ru11 0.31 -4.60 -3.39", "C 1.33 -2.62 -0.07", "O 1.23 0.58 -0.97", "C 2.33 1.26 -0.27", "C 3.13 0.33 0.60", "C -2.67 0.44 -0.20", "C -3.44 -0.86 -0.27", "H -0.26 -5.46 -0.96", "H -0.76 -3.92 -1.04", "H 0.78 -4.50 0.83", "H 2.02 -4.62 -0.43", "H 2.21 -2.47 0.55", "H 1.62 -2.26 -1.06", "H 0.18 -1.83 1.60", "H -0.80 -2.24 0.20", "H 0.50 2.83 1.54", "H -0.97 2.55 0.60", "H -0.67 2.14 3.63", "H -2.17 1.88 2.72", "H -1.49 3.51 2.85", "H 1.91 2.09 0.29", "H 2.95 1.69 -1.06", "H 3.53 -0.49 0.01", "H 2.53 -0.07 1.43", "H 3.97 0.88 1.02", "H -2.52 0.73 0.85", "H -3.21 1.24 -0.70", "H -3.48 -1.25 -1.31", "H -4.47 -0.70 0.05", "H -3.00 -1.65 0.32", "O -0.69 -1.75 -2.28", "Ru -3.78 -1.08 -3.46", "O -4.81 1.87 -2.22", "O 3.37 -5.20 -2.22", "O -1.72 -6.95 -2.21", "Ru 0.93 -1.99 -3.40", "O 4.40 0.09 -2.24", "Ru 3.86 1.65 -3.38", "Ru -3.19 1.58 -3.39", "Ru -0.78 2.41 -3.38", "Ru -0.22 0.98 -5.44", "Ru 2.35 1.87 -5.44", "Ru 1.85 -0.80 -5.45", "Ru -1.24 -4.32 -5.46", "Ru 1.35 -3.42 -5.46", "Ru 0.83 -6.10 -5.45", "Ru -2.73 0.12 -5.46", "Ru -1.81 -2.93 -3.40", "Ru 2.30 -6.45 -3.36", "Ru -2.29 -5.42 -3.38", "Ru 2.85 -3.65 -3.38", "Ru 3.33 -1.16 -3.38", "Ru 1.93 3.33 -3.36", "Ru -0.12 -7.29 -3.37"]}, "run_times": ["the ground state of a slab in VASP, in PBEsol and then RPBE and then r²SCAN (156 atoms): 5,388 s on 32 vCPUs (Intel Xeon).", "a core hole of a slab in VASP, in PBEsol and then RPBE and then r²SCAN, 11 runs (156 atoms): 3,608 to 7,001 s each on 32 vCPUs (AMD EPYC, Intel Xeon)."]}